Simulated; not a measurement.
{"formula": "Y4Si2O7S3", "space_group": "I4_1/amd", "property": "point defect", "of": {"defect": "Cr on Y's site", "site_is_one_of": [["Y", "16g", 0.1718, 0.4218, 0.875], ["Y", "16h", 0, 0.0136, 0.3409]]}, "method": {"name": "HSE06 supercell at one k-point, with the atoms held where r²SCAN left them after a search in PBEsol, and corrected for its size", "program": "VASP 6.6.1, with our DFT code for the band gap and the permittivities, and pydefect 0.10.1 for the correction", "known_error": "Twelve levels of V to Ni in five semiconductors, none an oxide or halide, lay 0.2 eV too near the valence band on average and up to 0.75."}, "notes": ["Charges from +3 to −3 were calculated, in a supercell of 64 atoms whose images lie 10.7 Å apart. There, at one mean-value k-point, away from Γ, VASP relaxed 47 defect structures with PBEsol, and then, with r²SCAN, the best at each charge that the defect held. A relaxation stops, often at its first step in the second functional, once it is predicted to gain under 4 meV more in the first or 8 meV in the second, and that gain is counted. One that runs out of steps may have up to 50 meV left. The size correction (after Kumagai and Oba) uses a static permittivity of 16.4 to 19.5 by axis.", "Only the nearest neighbours are listed, so longer bonds may be left out.", "The remaining notes are on the crystal's structure and ground state.", "The gap in r²SCAN is typically 20 to 30% too narrow, by our tests."], "caution": "Some of these results are doubtful; see the notes after them.", "structure": {"origin_choice": 2, "cell": {"a": 11.674, "c": 13.638}, "sites": [["Y", "16g", 0.1718, 0.4218, 0.875], ["Y", "16h", 0, 0.0136, 0.3409], ["Si", "16h", 0, 0.1249, 0.0961], ["O", "8e", 0, 0.25, 0.1482], ["O", "16h", 0, 0.0178, 0.1738], ["O", "32i", 0.1224, 0.1089, 0.0415], ["S", "4a", 0, 0.75, 0.125], ["S", "4b", 0, 0.25, 0.375], ["S", "16f", 0.3535, 0, 0]], "relaxed_in": "r²SCAN", "starting_structure": "a measured one from the Crystallography Open Database"}, "values": {"host_band_gap_eV": 3.53, "stable_charges": [1, 0, -1], "transition_levels": [{"charges": "+1/0", "above_valence_band_eV": 0.67, "below_conduction_band_eV": 2.87}, {"charges": "0/-1", "above_valence_band_eV": 1.56, "below_conduction_band_eV": 1.97}]}, "ground_state": {"method": "r²SCAN", "program": "our DFT code", "energy_above_hull_meV_per_atom": 0, "magnetic_order": "none"}, "notes_on_the_results": {"notes": ["VASP then ran HSE06 on six of the defect's structures and on the perfect cell, with the atoms held. Those are the states that were stable in r²SCAN or might become so, with any other spin that lay lowest in PBEsol but that neither of the two could hold, and the hybrid hasn't tested any other charge. The valence-band top is the perfect cell's highest level, moved by r²SCAN's step from its k-point to the true top, and the gap of 3.5 eV is HSE06's by our DFT code.", "As the Fermi level rises through the gap, the defect's charge goes from +1 to 0, then −1. (+1/0) lies 0.67 eV above the valence-band top and 2.87 eV below the conduction-band bottom. (0/−1) lies 1.56 eV above the valence-band top and 1.97 eV below the conduction-band bottom.", "Counting from the valence-band top, the study from r²SCAN's energies, in the same gap, has (+1/0) at 0.67 eV; (0/−1) at 1.85 eV; (−1/−2) at 3.43 eV.", "At a charge of +1, with two unpaired electrons and 77% of the atoms' spin on one Cr, it has 4 O at 2.04 to 2.07 Å and 1 S at 2.25 Å, where Y had 6 O at 2.37 to 2.53 Å and 3 S at 2.84 to 2.87 Å (of which 2 O are now 3.19 Å away and 2 S are now 3.34 Å away), and lies 0.7 Å off the site. At a charge of 0, with three unpaired electrons and 95% of the atoms' spin on one Cr, it has 4 O at 2.06 Å and 1 S at 2.25 Å, where Y had 6 O at 2.37 to 2.53 Å and 3 S at 2.84 to 2.87 Å (of which 2 O are now 3.05 Å away and 2 S are now 3.39 Å away), and lies 0.7 Å off the site. At a charge of −1, with four unpaired electrons and 97% of the atoms' spin on one Cr, it has 4 O at 2.12 to 2.16 Å and 1 S at 2.50 Å, where Y had 6 O at 2.37 to 2.53 Å and 3 S at 2.84 to 2.87 Å (of which 2 O are now 2.99 Å away and 2 S are now 3.30 Å away), and lies 0.6 Å off the site.", "At a charge of +1 and −1 at least one starting structure didn't settle, or rearranged the whole cell, and is left out. It didn't settle on every site, so a lower one may have been missed. Where Cr has a partly filled d or f shell, its levels are less sure, since its structures and spins come from semilocal functionals, and a hybrid too can misplace such a shell.", "These further numbers aren't settled. States at a charge of +3 and −3 aren't counted, since a carrier is held only weakly or loosely, and a distortion that wasn't calculated might trap it. If they are counted, then by HSE06's own states, at +3, +1, 0, −1, −2 and −3, the uncounted state at a charge of +3 misses being stable by 0.25 eV, and the uncounted state at a charge of −3 misses being stable by 0.58 eV. The energy of so spread an electron depends on the cell. At its one k-point, the perfect crystal's lowest empty level lies 0.26 eV above the conduction-band bottom, and the electron gains up to 0.14 eV by exchange with itself. The energy of so spread a hole depends on the cell. At its one k-point, the perfect crystal's highest filled level lies 0.09 eV below the valence-band top, and the hole gains up to 0.14 eV by exchange with itself.", "In the study in r²SCAN, the last hole at a charge of +1 is bound hardly more deeply, if at all, than one that traps itself in the perfect crystal, which gains 0.71 eV with its self-interaction avoided. So it may belong or pass to the host, and that charge may not be stable. HSE06 often makes so wide a gap too narrow, by a few tenths of an eV or, in the widest, by over 2 eV, so levels may lie further from one edge or both than is given, and one just inside the true gap may be missed."]}, "run_times": {"this_property": ["Our DFT code, r²SCAN single point (64 atoms, 16 k-points): 24 s on 4 vCPUs (Intel Xeon 6975P-C).", "Our DFT code, HSE06 single point with band energies (64 atoms, 16 k-points, bands at 1 k-point): 4.5 min on 32 vCPUs (AMD EPYC).", "Our DFT code, r²SCAN single point with band energies (64 atoms, 3×3×3 k-mesh, bands at 4 k-points): 14 s on 16 vCPUs (AMD EPYC).", "Our DFT code, r²SCAN DFPT Γ-point phonons, permittivity and Born charges with their ground state (64 atoms, 16 k-points, further k-points of its own for the field's response): 3.7 min on 16 vCPUs (AMD EPYC).", "pydefect, finite-size charge corrections, 48 runs: 1 to 3 s each on 4 vCPUs, summing to 1.7 min.", "Its runs, timed or not, include those on the perfect crystal, and the semilocal search for the defect's structures."]}}